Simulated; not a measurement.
{"formula": "SrB2Se6", "space_group": "Cmc2_1", "property": "spontaneous polarisation and its reversal", "method": {"name": "r²SCAN+rVV10, by the Berry phase along a path from a relaxed non-polar structure, at 0 K", "program": "The DFT code, with our own scripts for that structure, the path, the branch and the barrier", "known_error": "In our tests on 22 ferroelectric phases, the polarisation at 0 K was typically 28% from the one measured at finite temperature and usually too high, by half or more in all five with barriers under 5 meV per atom. At worst it was 6.6 times the measured one in SrBi₂Ta₂O₉ and 3.5 times in Sn₂P₂S₆, or 1.9 and 2.3 times other published values, which we took up only after seeing those misses. No measurement tests the barrier or the field."}, "notes": ["The polarisation is the change from the reference, a non-polar structure halfway to the reversed crystal, on the one branch that the Berry phase follows over 7 points of a path from there to the crystal, which are interpolated and not relaxed. It is the charge that this route carries, and one that moves other atoms, or turns whole molecules, can give another size or the opposite sign.", "The reference was relaxed with its symmetry held, and is given with its own axes, origin and order of sites.", "The reference is the top of the path. Another route could be easier.", "The ideal field comes from the path's steepest slope of the energy against the polarisation, with the whole crystal turning over at once. Real crystals switch at far lower fields, by moving the walls between domains, if they don't break down first.", "Of five far references that were found, DFT was given only the two that a learned potential, PET-OMat, chose after relaxing each itself. No value here is the potential's.", "References were sought only in the crystal's primitive cell. An antipolar order that needs a larger cell wasn't tried, and could lie far lower, even below the crystal.", "The remaining notes are on the crystal's structure and ground state.", "The gap in r²SCAN+rVV10 is typically 20 to 30% too narrow, by our tests."], "caution": "Some of these results are doubtful; see the notes after them.", "structure": {"cell": {"a": 12.31, "b": 6.878, "c": 10.429}, "sites": [["Sr", "4a", 0, 0.2133, 0], ["B", "8b", 0.1074, 0.2818, 0.4418], ["Se", "4a", 0, 0.1561, 0.3109], ["Se", "4a", 0, 0.3477, 0.5905], ["Se", "8b", 0.1776, 0.4858, 0.8547], ["Se", "8b", 0.2071, 0.0924, 0.531]], "relaxed_in": "r²SCAN+rVV10", "starting_structure": "a guess, made by putting other elements into another crystal's structure, and relaxing or resizing it with learned potentials"}, "values": {"spontaneous_polarisation_μC_per_cm2": 8.2, "switching_barrier_upper_bound_meV_per_atom": 4.7, "polar_well_depth_upper_bound_meV_per_atom": 4.7, "ideal_switching_field_upper_bound_MV_per_cm": 6.0, "its_components_along_the_axes_μC_per_cm2": {"c": 8.2}, "quanta_between_branches_μC_per_cm2": {"c": 37.8}, "shifts_along_the_polarisation_Å": {"Sr": 0.57, "B": -0.04, "Se1": 0.12, "Se2": -0.01, "Se3": -0.02, "Se4": -0.04}, "reference_band_gap_eV": 1.68, "reference_energy_above_the_crystal_meV_per_atom": 4.7, "reference_structure": {"space_group": "Cmce", "cell": {"a": 12.616, "b": 6.89, "c": 10.096}, "sites": [["Sr", "4a", 0, 0, 0], ["B", "8d", 0.3933, 0, 0], ["Se", "8f", 0, 0.0897, 0.3537], ["Se", "16g", 0.1915, 0.2122, 0.5893]]}}, "ground_state": {"method": "r²SCAN+rVV10", "program": "dft", "energy_above_hull_meV_per_atom": 17, "magnetic_order": "none"}, "notes_on_the_results": {"notes": ["The shifts of the crystal's sites run from the reference to the crystal, and are measured from the mean of the Se atoms. The largest shift in any direction is 0.62 Å, of Sr.", "The path has a gap at every point that was calculated.", "The search went on to far references, which take a large shear, or a shift of over 1.2 Å for some atom or 0.56 Å as a root mean square. Their paths' values are printed only for comparison, since a real crystal may well not switch by so long a route.", "A far one, in space group Ccce, lies 66.0 meV per atom above the crystal. Its unrelaxed path's barrier is 521 meV per atom, and it carries 8.2 μC/cm².", "A far one, in space group Cmcm, lies 476 meV per atom above the crystal. It gives no polarisation, since it has no gap, or one under 0.15 eV, in r²SCAN+rVV10 (whose gaps are usually too narrow).", "The remaining notes are on the crystal's structure and ground state.", "Learned potentials relaxed some other structures of this formula and put them higher, and DFT didn't calculate them, so one may still be lower."]}, "run_times": {"this_property": ["r²SCAN+rVV10 relaxation, 8 runs (18 atoms): from 14 s (108 k-points, 2 steps) to 29 s (24 k-points, 15 steps) on 16 vCPUs (AMD EPYC), summing to 3.0 min.", "r²SCAN+rVV10 single point with band energies, 2 runs (18 atoms, 24 k-points): 9 s (bands at 50 k-points) and 15 s (bands at 44 k-points) on 16 vCPUs (AMD EPYC).", "r²SCAN+rVV10 single point with band energies, 2 runs (18 atoms, 24 k-points, bands at 8 k-points): 18 s each on 4 vCPUs (AMD EPYC).", "r²SCAN+rVV10 single point with Berry-phase polarisation, 8 runs (18 atoms, 75 k-points): 22 to 37 s each on 4 vCPUs (AMD EPYC), summing to 4.3 min.", "r²SCAN+rVV10 single point with Berry-phase polarisation, 18 runs (18 atoms, 75 k-points): 14 to 19 s each on 16 vCPUs, summing to 4.9 min.", "The learned potential PET-OMat, screening of polarisation-switching paths (18 atoms, 5 paths): 55 s on 4 vCPUs (AMD EPYC).", "r²SCAN+rVV10 single point (18 atoms, 240 k-points): 12 s on 16 vCPUs (AMD EPYC).", "Together these used 2.7 vCPU-hours."]}}